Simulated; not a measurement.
{"formula": "Ba2ScGeS5", "space_group": "Cmc2_1", "property": "relaxed structure and formation energy", "method": {"name": "r²SCAN+rVV10", "program": "dft"}, "notes": ["A learned potential took the relaxation's first steps, and DFT finished it. No distortion of lower symmetry was looked for, except any that an order of spins or orbitals brings, so the crystal may be unstable against one.", "The hull is built from a list of measured and predicted phases of these elements, in the same method. Most of those were relaxed by a learned potential and then loosely by DFT, which in a few left the potential's cell as it was.", "In our tests the cohesive energies of 22 transition metals missed by 0.4 eV per atom on average, and a compound carries its elements' errors in proportion.", "The states at the Fermi level are averaged over about 0.1 eV.", "A label such as Ba1 counts that element's sites, in the structure's order.", "The formation energy is relative to bcc Ba, hcp Sc (ferromagnetic in r²SCAN+rVV10, unlike the real metal; the moments lower that metal by about 40 meV per Sc atom), diamond Ge and orthorhombic S₈.", "Our list of phases has no other structure of this formula, so none was compared."], "structure": {"cell": {"a": 4.225, "b": 17.455, "c": 12.343}, "sites": [["Ba", "4a", 0, 0.1204, 0], ["Ba", "4a", 0, 0.1299, 0.3663], ["Sc", "4a", 0, 0.2059, 0.6626], ["Ge", "4a", 0, 0.4424, 0.2452], ["S", "4a", 0, 0.048, 0.6663], ["S", "4a", 0, 0.2987, 0.0342], ["S", "4a", 0, 0.315, 0.3069], ["S", "4a", 0, 0.345, 0.6808], ["S", "4a", 0, 0.5, 0.4082]], "relaxed_in": "r²SCAN+rVV10", "before_relaxation": {"source": "a calculated one from the Alexandria database", "space_group": "Cmc2_1", "cell": {"a": 4.227, "b": 17.852, "c": 12.561}, "sites": [["Ba", "4a", 0, 0.1221, 0], ["Ba", "4a", 0, 0.1299, 0.3671], ["Sc", "4a", 0, 0.2072, 0.6615], ["Ge", "4a", 0, 0.4394, 0.2446], ["S", "4a", 0, 0.0522, 0.6619], ["S", "4a", 0, 0.2976, 0.0339], ["S", "4a", 0, 0.3142, 0.305], ["S", "4a", 0, 0.3442, 0.6809], ["S", "4a", 0, 0.4982, 0.405]]}}, "values": {"formation_energy_eV_per_atom": -1.84, "energy_above_hull_meV_per_atom": 85, "cohesive_energy_eV_per_atom": 4.96, "band_gap_eV": 0.0, "states_at_fermi_level_per_eV_per_atom": 0.04, "unenhanced_sommerfeld_coefficient_mJ_per_K2_per_mol_of_atoms": 0.1, "density_g_per_cm3": 4.03, "volume_Å3_per_atom": 25.28, "magnetic_order": "none", "dimensions_of_bonding": 3, "is_polar": true, "nearest_neighbours_Å": {"Ge–S": 2.25, "Sc–S": 2.44, "Ba–S": 3.13}, "neighbours": {"Ba1": "8 S at 3.13 to 3.58 Å", "Ba2": "9 S (7 at 3.14 to 3.31 and 2 at 3.97 Å) and 1 Sc at 3.89 Å", "Sc": "6 S at 2.44 to 2.79 Å [ScS₆ octahedron, uneven bonds, angles 77 to 106°]", "Ge": "4 S (1 at 2.25, 2 at 2.33 and 1 at 2.35 Å) [GeS₄, with angles of 98, 102, 110 and 130°]", "S1": "2 Ge at 2.33 Å (130° apart), 1 Sc at 2.76 Å and 3 Ba (1 at 3.58 and 2 at 3.97 Å)", "S2": "2 Sc at 2.64 Å (106° apart) and 3 Ba (1 at 3.14 and 2 at 3.21 Å)", "S3": "1 Ge at 2.35 Å, 2 Sc at 2.79 Å and 3 Ba (1 at 3.31 and 2 at 3.38 Å)", "S4": "1 Sc at 2.44 Å and 4 Ba (2 at 3.13 and 2 at 3.15 Å)", "S5": "1 Ge at 2.25 Å and 4 Ba (2 at 3.14 and 2 at 3.19 Å)"}, "shortest_distances_of_other_pairs_Å": {"Sc–Ge": 3.49, "Ba–Ge": 3.94}, "lowest_mixture_of_other_formulas": [{"formula": "Ba2GeS4", "space_group": "P2_1/m", "share_of_atoms": 0.583, "formation_energy_eV_per_atom": -1.738, "structure_is_by_analogy": true}, {"formula": "BaSc2S4", "space_group": "Pnma", "share_of_atoms": 0.389, "formation_energy_eV_per_atom": -2.345, "structure_is_by_analogy": true}, {"formula": "Ge", "share_of_atoms": 0.028}], "energy_above_that_mixture_meV_per_atom": 85}, "notes_on_the_results": {"notes": ["Through its 8 S, Ba1 shares faces with 4 Ba, edges with 2 Ba, 3 Sc and 2 Ge, and corners with 4 Ba, 3 Sc and 2 Ge. Through its 9 S, Ba2 shares faces with 4 Ba and 1 Sc, edges with 2 Ba, 2 Sc and 2 Ge, and corners with 6 Ba, 3 Sc and 3 Ge. Through its 6 S, Sc shares a face with 1 Ba, edges with 5 Ba, 2 Sc and 2 Ge, and corners with 6 Ba. Through its 4 S, Ge shares edges with 4 Ba and 2 Sc, and corners with 5 Ba and 2 Ge (Ge–S–Ge 130°).", "The Ba₂GeS₄ in the mixture lies 16 meV per atom below a measured form, which is in space group Pnma (COD 1538526).", "No lower state came from starting with parallel spins."], "on_the_method": {"known_error": "On compounds with a large volume per atom in our tests, it missed measured formation enthalpies by 0.06 eV per atom and volumes by 1.7% on average. Its competing phases and elements may have used any of our builds. Put on one zero, their energies agreed within 0.13 meV per atom in nine of ten, but about one magnetic run in fifty ended in another state."}}, "run_times": {"relaxation_and_ground_state": ["The learned potential PET-MAD, first guess at the structure, which DFT may not use (18 atoms): 10 s on 4 vCPUs (AMD EPYC).", "r²SCAN+rVV10 single point (18 atoms, 24 k-points, spin-polarised): 31 s on 4 vCPUs (AMD EPYC).", "r²SCAN+rVV10 single point, 4 runs (18 atoms): from 10 s (80 k-points, light settings) to 20 s (80 k-points, spin-polarised, light settings) on 16 vCPUs (AMD EPYC), summing to 61 s.", "r²SCAN+rVV10 relaxation (18 atoms, 120 k-points, 7 steps): 30 s on 16 vCPUs (AMD EPYC).", "r²SCAN+rVV10 single point with band energies (18 atoms, 120 k-points, bands at 118 k-points): 34 s on 16 vCPUs (AMD EPYC).", "Together these used 36 vCPU-minutes."]}}